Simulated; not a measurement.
{"formula": "Ba5SrAs4", "space_group": "Immm", "property": "Bader charges", "method": {"name": "r²SCAN+rVV10, with Bader's analysis of the density", "program": "our DFT code", "known_error": "In our tests on over 100 crystals, our DFT code's and VASP's mean charges of an element differed by 0.01 e in the median, and by about 0.3 e at most, in perchlorates, where our DFT code's match a calculation with all the electrons."}, "notes": ["Sites are numbered by element in the order of the structure's list, and are given only where an element's atoms differ by 0.05 e or more.", "A Bader charge is not an oxidation state: in a salt it's usually smaller, and in an alloy it also counts how the atoms share the space.", "Our own script averages the atoms' charges, and gives any maximum of the density on a bond between two like atoms of a non-metal or metalloid to those atoms.", "Electrons between the atoms, as in an electride, count as an atom's unless the density has a maximum there."], "caution": "The crystal's structure or ground state is in some doubt; see the notes after the results.", "structure": {"cell": {"a": 4.786, "b": 8.962, "c": 19.07}, "sites": [["Ba", "2a", 0, 0, 0], ["Ba", "8l", 0, 0.2269, 0.3344], ["Sr", "2d", 0.5, 0, 0.5], ["As", "4h", 0, 0.2466, 0.5], ["As", "4j", 0.5, 0, 0.2893]], "relaxed_in": "r²SCAN+rVV10", "starting_structure": "a calculated one from the Alexandria database"}, "values": {"mean_charges_e": {"Ba": 1.26, "Sr": 1.45, "As": -1.93}, "charges_of_unlike_sites_e": {"Ba1": 1.31, "Ba2": 1.24}, "mean_basin_volumes_Å3": {"Ba": 34.9, "Sr": 23.2, "As": 52.7}}, "ground_state": {"method": "r²SCAN+rVV10", "program": "our DFT code", "energy_above_hull_meV_per_atom": 106, "magnetic_order": "none"}, "notes_on_the_results": {"notes": ["The remaining notes are on the crystal's structure and ground state.", "The ground state's bands, in r²SCAN+rVV10, touch or overlap only slightly, and that functional can close a real gap."]}, "run_times": {"this_property": ["Our DFT code, r²SCAN+rVV10 single point with Bader charges (10 atoms, 288 k-points): 17 s on 16 vCPUs (AMD EPYC)."]}}